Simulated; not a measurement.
{"formula": "Ni3Sn(PO4)4", "space_group": "Pm", "property": "band gap", "method": {"name": "HSE06, without phonons or spin–orbit coupling", "program": "dft", "known_error": "In our tests on 44 magnetic insulators of 3d metals, HSE06 missed the measured gap, mostly an edge of absorption, by 0.7 eV on average, and was usually too wide."}, "notes": ["Those differ slightly, which adds to the error of any difference between the runs, and can by itself fail a check.", "The least direct gap is taken within one spin.", "HSE06's band edges were sought on its k-mesh, at points where the ground state's bands lie at or near their edges, and where its own levels pointed to a narrower gap. So a place that symmetry doesn't fix is usually taken from those bands, and is only rough.", "HSE06 can hold up moments and open a false gap in a compound that is really a metal, as many with one d electron or a mixed valence are.", "HSE06 with spin–orbit coupling isn't set up here for magnets.", "Spin–orbit coupling, which is left out, may change this gap.", "Coordinates of k are in the reciprocal axes of the conventional cell.", "The remaining notes are on the crystal's structure and ground state.", "r²SCAN+U can choose the wrong magnetic order, or give one to a crystal that really has none."], "caution": "The crystal's structure or ground state is in some doubt; see the notes after the results.", "structure": {"cell": {"a": 4.767, "b": 5.743, "c": 9.725, "beta": 90.31}, "sites": [["Ni", "1a", 0, 0, 0], ["Ni", "1a", 0.3618, 0, 0.5012], ["Ni", "1b", 0.5039, 0.5, 0.9535], ["Sn", "1b", 0.8695, 0.5, 0.4491], ["P", "1a", 0.5467, 0, 0.821], ["P", "1a", 0.8175, 0, 0.3088], ["P", "1b", 0.0533, 0.5, 0.128], ["P", "1b", 0.3084, 0.5, 0.6439], ["O", "1a", 0.1265, 0, 0.3377], ["O", "1a", 0.2291, 0, 0.8401], ["O", "1a", 0.5964, 0, 0.6673], ["O", "1a", 0.7536, 0, 0.1565], ["O", "1b", 0.1179, 0.5, 0.2836], ["O", "1b", 0.259, 0.5, 0.7964], ["O", "1b", 0.6211, 0.5, 0.6141], ["O", "1b", 0.7356, 0.5, 0.1135], ["O", "2c", 0.1549, 0.2939, 0.5673], ["O", "2c", 0.2024, 0.2906, 0.0587], ["O", "2c", 0.6629, 0.2084, 0.3838], ["O", "2c", 0.6989, 0.2084, 0.893]], "relaxed_in": "r²SCAN+U (U = 2.4 eV on Ni)", "starting_structure": "a calculated one from the Alexandria database"}, "values": {"band_gap_eV": 0.69, "gap_type": "indirect", "valence_top_at": "zone-boundary point k = (0.5, 0.5, −0.5)", "conduction_bottom_at": "zone-boundary point k = (0.5, 0, −0.5)", "least_direct_gap_eV": 0.85, "least_direct_gap_at": "near k = (0.05, 0, 0.37)", "band_gap_with_spin_orbit_eV": null, "sizes_of_the_largest_moments_within_atomic_spheres_μB": {"Ni": 1.7, "O": 0.15}}, "ground_state": {"method": "r²SCAN+U", "program": "dft", "energy_above_hull_meV_per_atom": 98, "band_gap_eV": 0.0, "band_gap_with_spin_orbit_eV": 0.0, "magnetic_order": "ferromagnetic", "kind_of_order_is_decided_in_this_method": false}, "notes_on_the_results": {"notes": ["Both edges belong to the majority spin.", "The structure was relaxed as a metal's, since r²SCAN+U leaves it no gap.", "The remaining notes are on the crystal's structure and ground state.", "The magnetic order is undecided, since the lowest states are too close to rank with confidence.", "The ground state's Fermi level lies about 0.5 eV below a gap of about 2.4 eV, with 2 holes between them for every 24 atoms.", "The crystal comes out as a metal with its U, which suits insulators: a U favours moments, and an order of charges or orbitals that would open a gap can be missed."]}, "run_times": {"this_property": ["HSE06 single point with band energies, 3 runs (24 atoms, 64 k-points, spin-polarised): from 4.5 min (bands at 3 k-points) to 5.0 min (bands at 5 k-points) on 16 vCPUs (AMD EPYC), summing to 14 min.", "PBEsol+U single point, 2 runs (24 atoms, 12 k-points, spin-polarised): 16 s each on 4 vCPUs (AMD EPYC).", "PBEsol+U search for the lowest filling of the orbitals (24 atoms, 12 k-points, spin-polarised, light settings): 40 s on 4 vCPUs (AMD EPYC).", "HSE06 single point with band energies (24 atoms, 64 k-points, bands at 3 k-points, spin-polarised): 7.8 min on 32 vCPUs (AMD EPYC).", "Together these used 8.1 vCPU-hours."]}}